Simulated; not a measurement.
{"formula": "In3Al2F9", "space_group": "R-3c", "property": "spin–orbit splittings at the band edges", "method": {"name": "r²SCAN with spin–orbit coupling", "program": "dft", "known_error": "In our tests on 11 semiconductors with no atom heavier than tellurium, r²SCAN's split-off energies were typically 5% under the measured ones (in Carrier and Wei, arXiv:cond-mat/0403409), while its gaps are usually too narrow, and its spin splittings have had only one test against measurement (Sakano et al., arXiv:1205.3005)."}, "notes": ["The bands, and so the gap, were made self-consistent with spin–orbit coupling, with no atom moved.", "The crystal has an inversion, which with time reversal keeps every level twofold, so no band's spins are split.", "Coordinates of k are in the reciprocal axes of the conventional cell.", "The remaining notes are on the crystal's structure and ground state.", "The gap of a halide in r²SCAN is typically 25 to 35% too narrow, by our tests."], "structure": {"cell": {"a": 10.413, "c": 14.195}, "sites": [["In", "18e", 0.3764, 0, 0.25], ["Al", "12c", 0, 0, 0.1564], ["F", "18e", 0.8693, 0, 0.25], ["F", "36f", 0.0105, 0.1516, 0.096]], "relaxed_in": "r²SCAN", "starting_structure": "a calculated one from the Alexandria database"}, "values": {"r²SCAN_gap_without_the_coupling_eV": 4.07, "r²SCAN_gap_with_the_coupling_eV": 4.04, "valence_top_at": "Γ", "conduction_bottom_at": "near k = (0, 0, 0.94)", "valence_spin_splitting_meV": 0, "valence_spin_splitting_coefficient_α_eV_Å": 0, "conduction_spin_splitting_meV": 0, "conduction_spin_splitting_coefficient_α_eV_Å": 0}, "ground_state": {"method": "r²SCAN", "program": "dft", "energy_above_hull_meV_per_atom": 95, "magnetic_order": "none"}, "notes_on_the_results": {"notes": ["Without the coupling, neither edge is a threefold level that lies clear of the other bands, so no split-off energy is given."]}, "run_times": {"this_property": ["r²SCAN+SOC single point with band energies (28 atoms, 3×3×3 k-mesh, with a search for the band edges over many further k-points): 14 s on 16 vCPUs (AMD EPYC)."]}}